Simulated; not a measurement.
{"formula": "Sr2RuGa2", "space_group": "C2/m", "property": "relaxed structure and formation energy", "method": {"name": "r²SCAN", "program": "dft", "known_error": "On alloys and other crystals with few anions or none in our tests, it missed measured formation enthalpies by 0.05 eV per atom and volumes by 1.5% on average. Its competing phases and elements may have used any of our builds. Put on one zero, their energies agreed within 0.13 meV per atom in nine of ten, but about one magnetic run in fifty ended in another state."}, "notes": ["A learned potential took the relaxation's first steps, and DFT finished it. No distortion of lower symmetry was looked for, except any that an order of spins or orbitals brings, so the crystal may be unstable against one.", "The hull is built from a list of measured and predicted phases of these elements, in the same method. Most of those were relaxed by a learned potential and then loosely by DFT, which in a few left the potential's cell as it was.", "In our tests the cohesive energies of 22 transition metals missed by 0.4 eV per atom on average, and a compound carries its elements' errors in proportion.", "The states at the Fermi level are averaged over about 0.1 eV.", "A label such as Sr1 counts that element's sites, in the structure's order.", "The formation energy is relative to fcc Sr (ferromagnetic in r²SCAN, unlike the real metal; the moments lower that metal by about 8 meV per Sr atom), hcp Ru and α-Ga.", "Our list of phases has no other structure of this formula, so none was compared."], "values": {"formation_energy_eV_per_atom": -0.342, "energy_above_hull_meV_per_atom": 60, "cohesive_energy_eV_per_atom": 3.45, "band_gap_eV": 0.0, "states_at_fermi_level_per_eV_per_atom": 0.67, "unenhanced_sommerfeld_coefficient_mJ_per_K2_per_mol_of_atoms": 1.59, "density_g_per_cm3": 5.35, "volume_Å3_per_atom": 25.8, "magnetic_order": "none", "dimensions_of_bonding": 3, "is_polar": false, "nearest_neighbours_Å": {"Ru–Ga": 2.49, "Sr–Ga": 3.16, "Sr–Ru": 3.22}, "neighbours": {"Sr1": "4 Ru (2 at 3.22, 1 at 3.39 and 1 at 3.51 Å), 7 Ga (3 at 3.30, 2 at 3.31 and 2 at 3.57 Å) and 3 Sr (1 at 3.64 and 2 at 3.89 Å)", "Sr2": "6 Ga at 3.16 to 3.58 Å, 2 Ru at 3.58 Å and 5 Sr (2 at 3.89, 1 at 3.93 and 2 at 4.09 Å)", "Ru": "4 Ga (3 at 2.49 and 1 at 2.52 Å), 6 Sr at 3.22 to 3.58 Å and 2 Ru at 3.55 Å", "Ga1": "3 Ru (2 at 2.49 and 1 at 2.52 Å), 6 Sr (1 at 3.16, 3 at 3.30 and 2 at 3.57 Å) and 2 Ga at 3.53 Å", "Ga2": "1 Ru at 2.49 Å, 1 Ga at 2.92 Å and 7 Sr at 3.17 to 3.58 Å"}, "lowest_mixture_of_other_formulas": [{"formula": "Sr8Ga7", "space_group": "P2_13", "share_of_atoms": 0.667, "formation_energy_eV_per_atom": -0.481, "structure_is_from": "the Materials Project"}, {"formula": "Ru", "share_of_atoms": 0.2}, {"formula": "SrGa2", "space_group": "P6/mmm", "share_of_atoms": 0.133, "formation_energy_eV_per_atom": -0.602, "structure_is_from": "the Materials Project"}], "energy_above_that_mixture_meV_per_atom": 60}, "structure": {"cell": {"a": 11.622, "b": 4.477, "c": 11.434, "beta": 119.85}, "sites": [["Sr", "4i", 0.0012, 0, 0.1597], ["Sr", "4i", 0.1942, 0, 0.6131], ["Ru", "4i", 0.2908, 0, 0.1356], ["Ga", "4i", 0.3163, 0, 0.9296], ["Ga", "4i", 0.4881, 0, 0.3666]], "relaxed_in": "r²SCAN", "before_relaxation": {"source": "a calculated one from the Alexandria database", "space_group": "C2/m", "cell": {"a": 11.615, "b": 4.524, "c": 11.429, "beta": 119.25}, "sites": [["Sr", "4i", 0.0004, 0, 0.1613], ["Sr", "4i", 0.1959, 0, 0.6143], ["Ru", "4i", 0.29, 0, 0.139], ["Ga", "4i", 0.3189, 0, 0.932], ["Ga", "4i", 0.4889, 0, 0.3699]]}}, "notes_on_the_results": {"notes": ["No lower state came from starting with parallel or opposed spins. The first, coarse run had moments, which died in the relaxation."]}, "run_times": {"relaxation_and_ground_state": ["The learned potential PET-MAD, first guess at the structure, which DFT may not use (10 atoms): 11 s on 4 vCPUs (AMD EPYC).", "r²SCAN single point, 4 runs (10 atoms): from 14 s (135 k-points, light settings) to 25 s (40 k-points, spin-polarised) on 4 vCPUs (AMD EPYC), summing to 71 s.", "r²SCAN single point, 8 runs: from 10 s (10 atoms, 135 k-points, spin-polarised, light settings) to 34 s (20 atoms, 72 k-points, spin-polarised, light settings) on 16 vCPUs (AMD EPYC), summing to 2.4 min.", "r²SCAN relaxation, 2 runs (10 atoms, 160 k-points, spin-polarised, 6 steps): 31 to 37 s each on 16 vCPUs (AMD EPYC).", "r²SCAN single point with band energies (10 atoms, 200 k-points, bands at 270 k-points): 21 s on 16 vCPUs (AMD EPYC).", "Together these used 67 vCPU-minutes."]}}